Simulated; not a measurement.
{"step": "COH* → OH* + C*", "face": "Al₃Ta(110)", "about": "Part of a network of reactions for the thermal atomic layer deposition of Al3Ta on itself. The slab was cut from the crystal at rev-vdW-DF2's lattice (a = 3.846, c = 8.550 Å), and is 8.1 Å thick, with its lowest 57% of atoms held and Al outermost. In rev-vdW-DF2 it had the lowest surface energy of 23 endings of 9 low-index faces that aren't polar, each in its smallest cell, at chemical potentials midway between those of the film's equilibria with its two neighbouring solids. In rev-vdW-DF2's tests of this slab with Cl, CO and an adatom, a finer k-mesh than the energies' moved an energy of adsorption by up to 0.01 eV (0.7%), a wider cell (where the site was the same) by 0.01 eV (0.6%), and more held layers by 0.04 eV (2.3%), where the percentages are of those energies' mean size.", "method": "Plane-wave PAW DFT in our DFT code. rev-vdW-DF2 made the structures and vibrations, from starts that learned potentials proposed, and r²SCAN+rVV10, optB88-vdW and RPBE are single points on those structures. optB88-vdW is close kin to rev-vdW-DF2, so their agreement shows little, and RPBE has no dispersion, so it binds large fragments too weakly. A star marks what is adsorbed. Each fragment is alone in its cell on a clean face, where a film that grows is crowded and rough. Energies are electronic, with no zero-point energy unless they say so. The slab is Al66Ta18, with its lowest 48 atoms held, in a cell of 1.40 nm² by 22.5 Å, with a dipole correction. Its k-mesh is 2×2 shifted for structures and 3×3 for energies, which are extrapolated from a Gaussian smearing of 0.2 eV. Each energy had a search for lower electronic states. rev-vdW-DF2's also tested for a magnet, and the other methods have spin only where it found one. Wavenumbers are with the slab held still, so by the reduced mass the stretch of a bond to one of its atoms is too low, by up to about half where that atom is much the lighter. Reactants and products are each at their lowest found, and apart, from runs that aren't among those timed here. Atoms count as bonded within 1.22 times the sum of their covalent radii plus 0.1 Å, and hollows of different stacking aren't told apart.", "search": "The learned potential PET-MAD began 18 scans and 40 guesses with the bonds half made, and refined the lowest, which it also tried at 24 other places. Another learned potential climbed from 32 copies of the lowest tops. DFT tried 4 of the lowest paths, and a lower one may exist. Moves between sites and conformers are taken to be faster than the step. One calculator jumped between all these structures, which is the likely cause of any warning on its trajectory's energy.", "known_errors": ["Against 15 barriers of small molecules on Ru, Rh, Ir and NiAl, derived from measurements (three are those of functionals that match molecular beams, one of them RPBE), the mean absolute error was 0.41 eV (46% of the mean size) in rev-vdW-DF2, 0.50 (55%) in r²SCAN+rVV10, 0.35 (39%) in optB88-vdW and 0.16 (18%) in RPBE. On average rev-vdW-DF2 put the 7 from the gas 0.56 eV (77%) too low, the 5 splittings on the surface 0.29 eV (31%) too low and the 3 recombinations 0.28 eV (22%) too high. In rev-vdW-DF2, 29 differences between them of over 0.2 eV (0.87 on average) were 58% off, and 86% had the right sign. So rev-vdW-DF2 missed our pass mark (0.2 eV and 25%, with differences under 50% off and 85% right in sign). RPBE met it. Trends between faces are barely tested. No measured case had a halogen, a precursor or a large ligand, or was on Mo or a silicide.", "A random 162 steps were searched again on PET-MAD alone, about three times as hard and from another seed. In rev-vdW-DF2 its top was over 0.1 eV lower (about 14% of a typical barrier) in 24, and that much higher in 11. Only 10 of the lower ones were converged saddles that lead to the products, and those were at most 0.5 eV lower.", "As a test of the program alone, VASP made r²SCAN+rVV10 single points on the same structures for 1099 steps of smaller fragments without spin. Its barriers differed from our DFT code's by a mean 0.004 eV (0.6% of their mean size), and by at most 0.03."], "outcome": "The top is a saddle that was converged on DFT's forces, with a negative curvature along its mode. DFT relaxations from its two sides gave the structures before and after it. Those could stop at 0.05 eV/Å, so either may be a shelf and no true minimum.", "top_above_the_reactants_eV": {"rev-vdW-DF2": 0.39, "r²SCAN+rVV10": 0.39, "optB88-vdW": 0.33, "RPBE": 0.52, "range": "0.19 eV, 47% of their mean size (0.06 eV without RPBE)"}, "reaction_energy_eV": {"rev-vdW-DF2": -1.27, "r²SCAN+rVV10": -1.39, "optB88-vdW": -1.38, "RPBE": -1.17, "range": "0.22 eV, 17% of their mean size (0.12 eV without RPBE)", "signs": "agree"}, "rates": {"about": "By transition-state theory, at kT/h over the highest in free energy of the top and the two sides, with no tunnelling, diffusion or count of equivalent paths. Where two fragments meet, a constant is per site, and is to be multiplied by both coverages. The adsorbate's atoms vibrate harmonically on a rigid slab, with imaginary modes and those under 50 cm⁻¹ raised to that, which understates the entropy of what is loosely bound.", "°C": [200, 300, 400], "forward": {"rev-vdW-DF2_zero_point_change_to_the_top_eV": -0.03, "rev-vdW-DF2_prefactor_over_the_top_at_300_°C_per_s": "2.8e+12", "log10_rate_constant_per_s": {"rev-vdW-DF2": [8.6, 9.3, 9.8], "r²SCAN+rVV10": [8.5, 9.2, 9.7], "optB88-vdW": [9.1, 9.7, 10.2], "RPBE": [7.2, 8.1, 8.8], "range": [1.9, 1.6, 1.4], "range_without_RPBE": [0.6, 0.5, 0.5]}}, "backward": {"rev-vdW-DF2_zero_point_change_to_the_top_eV": -0.02, "rev-vdW-DF2_prefactor_over_the_top_at_300_°C_per_s": "6.3e+12", "log10_rate_constant_per_s": {"rev-vdW-DF2": [-4.7, -1.6, 0.5], "r²SCAN+rVV10": [-6.0, -2.7, -0.4], "optB88-vdW": [-5.2, -2.1, 0.2], "RPBE": [-5.0, -1.9, 0.3], "range": [1.3, 1.1, 0.9], "range_without_RPBE": [1.3, 1.1, 0.9]}}}, "in_rev-vdW-DF2": {"apart": {"COH*": "C to 2 Al and 1 Ta", "C*": "C to 3 Al and 1 Ta", "OH*": "O to 2 Al"}, "along_the_path": {"before": {"eV_against_the_top_on_the_structures_mesh": -0.09, "parting_C1–O2_Å": 1.51, "bonded": "C to 3 Al and 1 Ta; O to 1 Al"}, "top": {"eV_against_the_top_on_the_structures_mesh": 0.0, "parting_C1–O2_Å": 1.79, "bonded": "C to 3 Al and 1 Ta; O to 1 Al"}, "after": {"eV_against_the_top_on_the_structures_mesh": -2.02, "parting_C1–O2_Å": 3.02, "bonded": "C to 3 Al and 1 Ta; O to 2 Al"}}, "at_the_top": {"bonds_to_the_slab_Å": {"C1–Al(s)": [1.98, 2.03, 2.23], "C1–Ta(s)": [2.06], "O2–Al(s)": [1.89]}, "own_bonds_Å": {"O2–H3": 0.98}, "bader_charge_e": -2.46, "bader_charges_e": {"C1": -1.85, "O2": -1.14, "H3": 0.54}, "work_function_eV": {"clean": 4.01, "with_it": 3.97}, "d_band_centre_of_the_bonded_atoms_when_clean_eV": 0.47, "largest_move_of_a_slab_atom_Å": 0.21, "wavenumbers_cm-1": "310i 157 390 436 454 548 675 815 3547", "structure_Å": "C1 0.00 0.00 0.18; O2 0.05 -1.03 1.65; H3 -0.81 -0.92 2.10; Ta(s) 1.48 -0.13 -1.24; Al(s) -1.43 -0.12 -1.17; Al(s) 0.13 2.03 0.16; Al(s) 0.11 -2.23 0.18"}}, "notes_on_the_results": {"doubts": ["The minimum just after the top lies 0.37 eV below the products apart, so the way back from there is that much higher."]}, "run_times": ["a search for a fragment's poses with the learned potential PET-MAD (87 atoms): 174 s on 16 vCPUs (AMD EPYC).", "a search for a step's saddles with the learned potential PET-MAD (87 atoms): 1,038 s on 16 vCPUs (AMD EPYC).", "rev-vdW-DF2 search for a saddle and its ends in our DFT code, with the learned potential PET-MAD choosing the steps, 2 runs (87 atoms): 343 to 936 s each on 16 vCPUs (AMD EPYC).", "rev-vdW-DF2 relaxation of a slab in our DFT code (84 atoms): 35 s on 16 vCPUs (AMD EPYC).", "rev-vdW-DF2 single point on a slab in our DFT code, with a search for lower electronic states, 3 runs (84 to 87 atoms): 15 to 216 s each on 16 vCPUs (AMD EPYC).", "r²SCAN+rVV10 single point on a slab in our DFT code, with a search for lower electronic states, 2 runs (84 to 87 atoms): 89 to 244 s each on 16 vCPUs (AMD EPYC, Intel Xeon).", "optB88-vdW single point on a slab in our DFT code, with a search for lower electronic states, 2 runs (84 to 87 atoms): 41 to 43 s each on 16 vCPUs (AMD EPYC).", "RPBE single point on a slab in our DFT code, with a search for lower electronic states, 2 runs (84 to 87 atoms): 25 to 49 s each on 16 vCPUs (AMD EPYC, Intel Xeon).", "searches for saddles and their ends with a learned potential, and not DFT (87 atoms): 7 s on one shared H100.", "rev-vdW-DF2 force constants of an adsorbate by finite differences in our DFT code (87 atoms): 521 s on 16 vCPUs (Intel Xeon)."]}